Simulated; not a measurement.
{"formula": "BaMg2Sb2", "space_group": "P-3m1", "property": "shifts of the vibrations at Γ with pressure", "method": {"name": "harmonic modes at Γ, from force constants by displacements in r²SCAN+rVV10, in cells with 2% less and more volume, with the shape and atoms relaxed", "program": "The DFT code, with our own scripts for the modes and their slopes", "known_error": "In our tests on 14 insulators without moments, half of 62 measured slopes, all under 10 cm⁻¹ per GPa, were met within 0.4, and nine in ten within 1.1."}, "notes": ["A Grüneisen parameter is −d ln ν/d ln V, and a slope is that times the frequency over the bulk modulus, both at zero pressure and 0 K.", "In our tests, two codes' Grüneisen parameters differed by up to 0.15 for lines above 170 cm⁻¹, and mostly by up to 0.4 for those from 90 to 150, and none under 90 was compared. For a line near 90 cm⁻¹ that pressure softens fast, they were −5.9 and −4.4.", "Polar modes are taken at their transverse frequencies.", "The values leave out spin–orbit coupling.", "The remaining notes are on the crystal's structure and ground state.", "Without spin–orbit coupling, a narrow gap in r²SCAN+rVV10 of a compound of Sb, Te, Hg or Tl can be too wide as well as too narrow.", "With spin–orbit coupling a gap in r²SCAN+rVV10 is usually too narrow, so it needn't be nearer the real one than the gap without."], "caution": "The crystal's structure or ground state is in some doubt; see the notes after the results.", "structure": {"cell": {"a": 4.773, "c": 8.145}, "sites": [["Ba", "1a", 0, 0, 0], ["Mg", "2d", "1/3", "2/3", 0.3764], ["Sb", "2d", "1/3", "2/3", 0.7316]], "relaxed_in": "r²SCAN+rVV10", "starting_structure": "a measured one from the Crystallography Open Database"}, "values": {"highest_mode_slope_cm-1_per_GPa": 5.2, "highest_mode_gruneisen_parameter": 0.87, "least_gruneisen_parameter_of_modes_from_50_cm-1": 0.87, "modes": [{"frequency_cm-1": 73, "symmetry": "Eg", "allowed_in": "Raman", "gruneisen_parameter": 1.0, "slope_cm-1_per_GPa": 1.8, "kinetic_energy_and_motion": "Sb 89%"}, {"frequency_cm-1": 86, "symmetry": "Eu", "allowed_in": "infrared", "gruneisen_parameter": 2.1, "slope_cm-1_per_GPa": 4.4, "kinetic_energy_and_motion": "Ba 68%, Sb 26%"}, {"frequency_cm-1": 108, "symmetry": "A2u", "allowed_in": "infrared", "gruneisen_parameter": 1.9, "slope_cm-1_per_GPa": 5.1, "kinetic_energy_and_motion": "Ba 65%, Sb 35%"}, {"frequency_cm-1": 123, "symmetry": "A1g", "allowed_in": "Raman", "gruneisen_parameter": 0.9, "slope_cm-1_per_GPa": 2.8, "kinetic_energy_and_motion": "Sb 98%"}, {"frequency_cm-1": 212, "symmetry": "Eu", "allowed_in": "infrared", "gruneisen_parameter": 1.51, "slope_cm-1_per_GPa": 7.8, "kinetic_energy_and_motion": "Mg 83%, Sb 17%; stretches Mg–Sb"}, {"frequency_cm-1": 218, "symmetry": "A1g", "allowed_in": "Raman", "gruneisen_parameter": 1.27, "slope_cm-1_per_GPa": 6.8, "kinetic_energy_and_motion": "Mg 98%; stretches Mg–Sb"}, {"frequency_cm-1": 228, "symmetry": "Eg", "allowed_in": "Raman", "gruneisen_parameter": 1.51, "slope_cm-1_per_GPa": 8.4, "kinetic_energy_and_motion": "Mg 89%; stretches Mg–Sb"}, {"frequency_cm-1": 245, "symmetry": "A2u", "allowed_in": "infrared", "gruneisen_parameter": 0.87, "slope_cm-1_per_GPa": 5.2, "kinetic_energy_and_motion": "Mg 89%; stretches Mg–Sb"}], "bulk_modulus_GPa": 41, "percent_change_of_axes_for_1_percent_of_volume": {"a": 0.33, "c": 0.34}}, "ground_state": {"method": "r²SCAN+rVV10", "program": "dft", "energy_above_hull_meV_per_atom": 0, "magnetic_order": "none"}, "notes_on_the_results": {"notes": ["A separate calculation of its harmonic spectrum, by frozen waves, found no imaginary mode at its own wavevectors.", "The remaining notes are on the crystal's structure and ground state.", "Learned potentials relaxed some other structures of this formula and put them higher, and DFT didn't calculate them, so one may still be lower."]}, "run_times": {"this_property": ["r²SCAN+rVV10 relaxation in a fixed cell, 4 runs (5 atoms, 288 k-points): from 5 s (3 steps) to 10 s (2 steps) on 16 vCPUs (Intel Xeon), summing to 29 s.", "r²SCAN+rVV10 relaxation in a fixed cell (5 atoms, 288 k-points, 1 step): 16 s on 4 vCPUs (Intel Xeon).", "r²SCAN+rVV10 finite-difference Γ-point phonons with their ground state, 3 runs (5 atoms, 144 k-points): 12 to 26 s each on 16 vCPUs (Intel Xeon), summing to 63 s.", "Together these used 26 vCPU-minutes."]}}